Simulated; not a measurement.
{"formula": "Zr3Pd4", "space_group": "R-3", "property": "surface energy and work function", "of": {"face": "(1 0 -1 1)", "termination": "half a plane of Pd, with Pd at 0.30 Å and Zr at 0.51 Å beneath it as cut"}, "method": {"name": "r²SCAN on a slab", "program": "dft", "known_error": "In our r²SCAN tests, work functions were 0.2 eV too low on average and up to 0.7 (37 faces of 16 crystals), and five elements' mean surface energies within 21% of measurement; compounds' are untested."}, "notes": ["The surface stress is rough: in our test on one face of a metal, it went from 0.8 to 1.9 N/m with the mesh and the thickness.", "The cut leaves half of one plane on each side, and a face that ends in a whole plane can have very different values.", "The slab is bare and stoichiometric. A learned potential (PET-OMat) chose its cut and starting positions, from which r²SCAN relaxed it. A reconstruction may have been missed, and no other thickness was tried."], "structure": {"cell": {"a": 12.562, "c": 5.549}, "sites": [["Zr", "18f", 0.0426, 0.2164, 0.2236], ["Pd", "3a", 0, 0, 0], ["Pd", "3b", 0, 0, 0.5], ["Pd", "18f", 0.054, 0.2695, 0.7078]], "relaxed_in": "r²SCAN", "starting_structure": "a calculated one from the Materials Project", "slab": {"atoms": 84, "thickness_A": 14.8, "surface_cell": {"a": 7.48, "b": 13.73, "gamma": 95.7}}}, "values": {"surface_energy_J_per_m2": 1.82, "work_function_eV": 3.81, "tensile_surface_stress_averaged_over_directions_N_per_m": 1.9, "outer_atoms_move_out_from_slab_middle_A": {"Pd": -0.38}}, "ground_state": {"method": "r²SCAN", "program": "dft", "energy_above_hull_meV_per_atom": 19, "magnetic_order": "none"}, "notes_on_the_results": {"notes": ["The cut breaks 29.3 Zr–Pd (2.75 to 2.95 Å), 13.7 Pd–Pd (2.77 to 3.31 Å) and 7.8 Zr–Zr (3.27 to 3.62 Å) bonds per nm², for the two new faces together.", "Another cut of this face gives 1.81 J/m², as the mean of its two sides."]}, "run_times": {"this_property": ["The learned potential PET-OMat, first guess at the structure, which DFT may not use (14 atoms): 8 s on 4 vCPUs (AMD EPYC).", "The learned potential PET-OMat, screening and relaxations of candidate slabs, 3 runs (at most 112 atoms): from 67 s (1 face) to 5.9 min (13 faces) on 16 vCPUs (AMD EPYC), summing to 8.9 min.", "r²SCAN relaxation in a fixed cell, 6 runs (cell with vacuum): from 95 s (28 atoms, 35 k-points, 4 steps) to 6.1 min (84 atoms, 15 k-points, 7 steps) on 16 vCPUs, summing to 25 min.", "r²SCAN single point, 11 runs: from 39 s (14 atoms, 840 k-points) to 4.2 min (84 atoms, 32 k-points, cell with vacuum) on 16 vCPUs, summing to 23 min.", "Together these used 15 vCPU-hours.", "These runs were for 6 cuts of its faces together."]}}